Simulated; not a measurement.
{"formula": "Rb2Pt(CN)4", "space_group": "Imma", "property": "surface energy and band edges", "of": {"face": "(1 0 0)", "termination": "half a plane of Rb, with N at 1.64 Å beneath it as cut"}, "method": {"name": "r²SCAN on a slab, with HSE06 for the band edges that are marked so", "program": "dft", "known_error": "In our tests on ten faces, ionisation energies were on average 0.4 eV off in HSE06 and 0.8 in r²SCAN, and up to 1.1 and 1.7 too low (MgO), and seven faces' affinities 0.3 and 0.4 eV off on average, and up to 0.9 and 1.2; the surface energy is untested."}, "notes": ["The cut leaves half of one plane on each side, and a face that ends in a whole plane can have very different values.", "The cut breaks 12.8 Rb–N (2.99 to 3.38 Å) and 6.4 Rb–C (3.40 to 3.45 Å) bonds per nm², for the two new faces together.", "The slab is bare and stoichiometric. A learned potential (PET-OMat) chose its cut and starting positions, from which r²SCAN relaxed it, with its middle held. A reconstruction may have been missed.", "The remaining notes are on the crystal's structure and ground state.", "The gap in r²SCAN is typically 20 to 30% too narrow, by our tests.", "With spin–orbit coupling a gap in r²SCAN is usually too narrow, so it needn't be nearer the real one than the gap without."], "structure": {"cell": {"a": 7.435, "b": 11.167, "c": 11.184}, "sites": [["Rb", "4a", 0, 0, 0], ["Rb", "4e", 0, 0.25, 0.7221], ["Pt", "4c", 0.25, 0.25, 0.25], ["C", "8g", 0.25, 0.0727, 0.25], ["C", "8i", 0.2373, 0.25, 0.0733], ["N", "8g", 0.25, 0.5315, 0.25], ["N", "8i", 0.2206, 0.25, 0.9699]], "relaxed_in": "r²SCAN", "starting_structure": "a measured one from the Crystallography Open Database", "slab": {"atoms": 110, "thickness_A": 18.6, "surface_cell": {"a": 11.17, "b": 11.18, "gamma": 90.0}}}, "values": {"surface_energy_J_per_m2": 0.2, "ionisation_energy_eV": 4.95, "electron_affinity_eV": 2.33, "ionisation_energy_hse06_eV": 5.52, "electron_affinity_hse06_eV": 2.04, "gap_at_face_eV": 2.63, "tensile_surface_stress_averaged_over_directions_N_per_m": -0.3, "outer_atoms_move_out_from_slab_middle_A": {"Rb": {"least": -0.6, "greatest": -0.22}}}, "ground_state": {"method": "r²SCAN", "program": "dft", "energy_above_hull_meV_per_atom": 0, "magnetic_order": "none"}, "notes_on_the_results": {"notes": ["The values leave out spin–orbit coupling, which takes the crystal's gap from 2.63 to 2.44 eV, and can move both band edges.", "Another cut of this face gives 0.18 J/m², as the mean of its two sides."]}, "run_times": {"this_property": ["The learned potential PET-OMat, first guess at the structure, which DFT may not use (22 atoms): 9 s on 4 vCPUs (AMD EPYC).", "The learned potential PET-OMat, screening and relaxations of candidate slabs, 5 runs (at most 128 atoms): from 2.7 min (1 face) to 10 min (12 faces) on 16 vCPUs (AMD EPYC), summing to 29 min.", "r²SCAN single point, 16 runs: from 20 s (44 atoms, 9 k-points, cell with vacuum) to 2.9 min (66 atoms, 49 k-points, cell with vacuum) on 16 vCPUs (AMD EPYC), summing to 12 min.", "r²SCAN single point, 7 runs: from 11 s (22 atoms, 36 k-points) to 41 s (44 atoms, 4 k-points, cell with vacuum) on 4 vCPUs (AMD EPYC), summing to 2.6 min.", "r²SCAN relaxation in a fixed cell, 8 runs (cell with vacuum): from 25 s (44 atoms, 4 k-points, 5 steps) to 92 s (110 atoms, 4 k-points, 6 steps) on 16 vCPUs (AMD EPYC), summing to 6.7 min.", "r²SCAN single point with band energies, 4 runs (cell with vacuum): from 64 s (66 atoms, 9 k-points, bands at 13 k-points) to 1.9 min (110 atoms, 4 k-points, bands at 12 k-points) on 16 vCPUs (AMD EPYC), summing to 5.9 min.", "r²SCAN single point with band energies (22 atoms, 3×3×3 k-mesh, bands at 1 k-point): 10 s on 4 vCPUs (AMD EPYC).", "HSE06 single point with band energies (22 atoms, 3×3×3 k-mesh, bands at 1 k-point): 14 s on 16 vCPUs (AMD EPYC).", "HSE06 single point, 4 runs (4 k-points, cell with vacuum): from 50 s (44 atoms) to 2.8 min (66 atoms) on 16 vCPUs (AMD EPYC), summing to 7.4 min.", "Together these used 17 vCPU-hours.", "These runs were for 6 cuts of its faces together."]}}